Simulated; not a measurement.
{"property": "hyperfine couplings of a paramagnetic defect, as ESR and ENDOR would see them", "host": "anatase TiO₂", "formula": "TiO2", "defect": "Zn on a site of Ti", "symbol": "Zn_Ti", "charge": -1, "spin_S": "1/2", "method": "Every coupling is calculated by DFT, and not measured, in the plane-wave PAW program VASP 6.6.1 (a patched build), with the tensors as in Szász, Hornos, Marsman and Gali (Phys. Rev. B 88, 075202). Each is under its method's name: the screened hybrid HSE06; DD-PBE0, an unscreened hybrid with a share of 1/ε∞ = 0.166 of exact exchange (with ε∞ from r²SCAN in our DFT code); the meta-GGA r²SCAN; or the GGA PBEsol. With less exact exchange a trapped carrier tends to spread further. The cell has 162 sites, on r²SCAN's lattice from our DFT code, with the Γ point alone, a cutoff of 400 eV and the PAW files O, Ti_sv and Zn_GW. The starting structure and the spin came from an earlier search over sites, shapes and spins, in r²SCAN and HSE06 in our DFT code. HSE06 relaxed it at that spin, aiming at forces under 0.05 eV/Å. Each method was then made self-consistent at that one structure and spin, from HSE06's orbitals. The contact term includes VASP's perturbative term for the core's polarisation at O and Ti, which VASP finds with a GGA's potential in every method. It leaves out the frozen core's polarisation at Zn. The calculation is scalar-relativistic, with no spin–orbit coupling, and so has no g shift and no orbital term. It has no vibrations either. Nuclear spins, moments and abundances are from EasySpin's table, after Stone (IAEA INDC(NDS)-0658 and 0650). For Zn the quadrupole moment is from Stone's later table (INDC(NDS)-0833).", "lab_check": "For nuclei other than transition-metal guests' own, the method passed its check against 73 measured couplings of 45 centres: HSE06's median error in a coupling's size was 7%, with 65 within 30%. DD-PBE0's was 7%, r²SCAN's 10% and PBEsol's 19%. HSE06's median error in 16 measured quadrupole couplings' sizes was 8%, and 58 of 71 centres had the point group of their source's model. Signs weren't checked, and many of the measured values were read from abstracts or from others' tables. Another 8 measured centres have no finished calculation.", "known_error": "In tests in HSE06 on a few centres, the largest coupling of the atom with the most spin changed by up to 7% in a cell twice as large (5 centres, in SiC, AlN, Si₃N₄ and HfO₂), by up to 3% with a higher cutoff and finer grids (9 centres), and by under 1% when relaxed further (10). In the first two of those tests, weaker couplings changed by up to 11% and 6%. All of those were at the Γ point. For five more centres in smaller cells of InGaZnO₄, In₂O₃ and ZnO, three of them at a mean-value point, the higher cutoff and finer grids changed none by over 4%. In narrower gaps the spin reaches further, and the errors are larger: for Se⁺ in Si, in PBEsol, 512 sites on a mesh changed the nearest Si's coupling by about 20%, and a weaker one by over a factor of two. Each PAW file was tested on a few small radicals or free ions, against all-electron X2C in PySCF in the same functional, with the coupling's operator by our own code. Each isotope below has VASP's error in a for the worst test with s-like spin, and for the worst with pure p or d spin, whose a comes from polarisation alone, where there was such a test. Those errors are percentages of the all-electron HSE06 value, and a positive one lies on the side away from zero. With p or d spin, much of r²SCAN's and PBEsol's difference from HSE06 in a is this error in the core's treatment, so b and the atoms' spins compare the functionals more fairly. The field gradients weren't tested in that way. Quadrupole couplings of B, Zn, Ga, Ge and In may be somewhat off. Searching 47 defects again, with three times the random moves, found a state that was over 0.1 eV lower at 5 of their 154 stable charges (3%), all in oxides.", "definitions": "Couplings are for H = S·A·I, with the state's whole spin S, and include the sign of the isotope's magnetic moment. The isotropic part a is the contact term. The axial part b is half of the dipolar principal value of largest size, so an axial tensor has a + 2b along its axis and a − b across it. At g = 2, 28.0 MHz splits a line by 1 mT. Vzz is the electric field gradient's principal value of largest size, and η is |Vxx − Vyy|/|Vzz|. In the methods other than HSE06, b and Vzz are from the principal values whose axes lie nearest to HSE06's. An atom's spin is the net spin, in electrons, of all the space that is nearer to it than to any other atom, so a vacancy's is shared among its neighbours. The parts by angular momentum are those within its PAW sphere, which misses much of a diffuse orbital and can take in some of a neighbour's. Places are in Å from the defect's middle. They and the axes are in the Cartesian frame of the primitive cell below. A small v is a vacancy.", "notes": ["In the search this charge was never the lowest, at any Fermi level in the gap, so it would be seen only out of equilibrium, as after light or irradiation."], "structure_in_HSE06": {"in_words": "One Zn lies on a 6-fold site of Ti, with 6 O at 2.01 to 2.21 Å.", "atoms_as_element_x_y_z_spin": ["Zn 0.00 0.00 0.00 0.00", "O -1.95 0.00 -0.49 0.00", "O 1.95 0.00 -0.49 0.00", "O 0.00 -1.98 0.49 0.00", "O 0.00 1.98 0.49 0.00", "O 0.00 0.00 -2.18 0.00", "O 0.00 0.00 2.21 0.90"]}, "spin_on_all_atoms_by_element": {"HSE06": {"O": 1.05, "Ti": -0.06, "Zn": 0.0}, "DD-PBE0": {"O": 1.05, "Ti": -0.06, "Zn": 0.0}, "r²SCAN": {"O": 1.06, "Ti": -0.06, "Zn": 0.0}, "PBEsol": {"O": 1.05, "Ti": -0.06, "Zn": 0.0}}, "isotopes": {"⁶⁷Zn": {"I": "5/2", "γ/2π_MHz/T": 2.669, "Q_barn": 0.122, "natural_abundance_percent": 4.1, "tests_on_radicals": {"with s-like spin": {"all_electron_a_in_HSE06_MHz": 577, "VASP's_error_percent": {"HSE06": -2, "r²SCAN": -1, "PBEsol": 0}}, "VASP's_error_in_b_in_HSE06_percent": 3}}, "¹⁷O": {"I": "5/2", "γ/2π_MHz/T": -5.774, "Q_barn": -0.0256, "natural_abundance_percent": 0.038, "tests_on_radicals": {"with s-like spin": {"all_electron_a_in_HSE06_MHz": -275, "VASP's_error_percent": {"HSE06": 3, "r²SCAN": 15, "PBEsol": 6}}, "with pure p spin": {"all_electron_a_in_HSE06_MHz": -58.8, "VASP's_error_percent": {"HSE06": 5, "r²SCAN": 69, "PBEsol": 19}}, "VASP's_error_in_b_in_HSE06_percent": 2}}, "⁴⁷Ti": {"I": "5/2", "γ/2π_MHz/T": -2.404, "Q_barn": 0.302, "natural_abundance_percent": 7.44, "tests_on_radicals": {"with pure d spin": {"all_electron_a_in_HSE06_MHz": 54.8, "VASP's_error_percent": {"HSE06": 21, "r²SCAN": -7}}, "with s-like spin": {"all_electron_a_in_HSE06_MHz": -40.1, "VASP's_error_percent": {"HSE06": -18, "r²SCAN": 28, "PBEsol": -20}}, "VASP's_error_in_b_in_HSE06_percent": 6}}}, "about_the_shells": "No symmetry was imposed on the runs. The approximate point group has those of the crystal's operations that keep the nearby atoms within 0.07 Å (0.2 Å in a flexible network, if its bonds match), and the main spins and their couplings within 15%, in HSE06 or on a mesh if one was run. Spins and tensors are averaged over it, since the supercell and its k-point often have less symmetry than the defect. Where they split like nuclei by more than that, the group found is too low. A shell is the nuclei of one element that lie about as far from the defect's middle and whose principal values match within about 5% of the largest, by symmetry or by chance. Its values are their mean, and its place, neighbours and axis are those of one of them. Only the defect's own atoms, those with the most spin and the most strongly coupled are given, and none that lies nearly as close to the defect's image in the next cell. The values are for one frozen structure, whose spin can be gathered on fewer atoms than ESR finds. A real centre that hops or tunnels between like distortions shows their average, and one on another of the host's sites may differ.", "approximate_point_group": "C2v", "shells": [{"nucleus": "⁶⁷Zn", "count": 1, "role": "the defect's own", "place_Å": "0.00 0.00 0.00", "from_the_nearest_atom_with_the_most_spin_Å": 2.21, "neighbours": "6 O at 2.01 to 2.21 Å", "spin_on_each_atom": {"HSE06": 0.0, "DD-PBE0": 0.001, "r²SCAN": 0.002, "PBEsol": 0.004}, "spin_in_its_sphere_in_HSE06": {"s": -0.002, "p": -0.002, "d": 0.004}, "isotropic_a_MHz": {"HSE06": -5.87, "DD-PBE0": -6.1, "r²SCAN": -6.45, "PBEsol": -7.33}, "axial_b_MHz": {"HSE06": -0.55, "DD-PBE0": -0.64, "r²SCAN": -0.76, "PBEsol": -0.84}, "principal_values_in_HSE06_MHz": [-6.97, -5.32, -5.31], "axis_of_b_in_HSE06": "0.00 1.00 0.00", "quadrupole_coupling_eQVzz/h_MHz": {"HSE06": 10.2, "DD-PBE0": 9.68, "r²SCAN": 9.12, "PBEsol": 7.76}, "η_in_HSE06": 0.42}, {"nucleus": "¹⁷O", "count": 1, "role": "the one with the most spin in HSE06", "place_Å": "0.00 0.00 2.21", "neighbours": "2 Ti at 2.07 Å and 1 Zn at 2.21 Å", "spin_on_each_atom": {"HSE06": 0.9, "DD-PBE0": 0.867, "r²SCAN": 0.846, "PBEsol": 0.723}, "spin_in_its_sphere_in_HSE06": {"s": 0.013, "p": 0.715}, "isotropic_a_MHz": {"HSE06": -49.8, "DD-PBE0": -42.5, "r²SCAN": -99.8, "PBEsol": -27.6}, "core's_part_of_a_in_HSE06_MHz": 113, "axial_b_MHz": {"HSE06": -131, "DD-PBE0": -127, "r²SCAN": -125, "PBEsol": -104}, "principal_values_in_HSE06_MHz": [-312, 81.5, 81.2], "axis_of_b_in_HSE06": "1.00 0.00 0.00", "quadrupole_coupling_eQVzz/h_MHz": {"HSE06": -14.5, "DD-PBE0": -13.9, "r²SCAN": -13.5, "PBEsol": -10.8}, "η_in_HSE06": 0.25}, {"nucleus": "¹⁷O", "count": 4, "place_Å": "1.87 1.86 2.79", "from_the_nearest_atom_with_the_most_spin_Å": 2.7, "neighbours": "3 Ti at 1.92 to 1.99 Å", "spin_on_each_atom": {"HSE06": 0.035, "DD-PBE0": 0.042, "r²SCAN": 0.046, "PBEsol": 0.064}, "spin_in_its_sphere_in_HSE06": {"s": 0.001, "p": 0.032}, "isotropic_a_MHz": {"HSE06": -9.18, "DD-PBE0": -8.73, "r²SCAN": -11.5, "PBEsol": -7.54}, "core's_part_of_a_in_HSE06_MHz": 5.16, "axial_b_MHz": {"HSE06": -6.27, "DD-PBE0": -7.21, "r²SCAN": -7.88, "PBEsol": -10.1}, "principal_values_in_HSE06_MHz": [-21.7, -2.99, -2.83], "axis_of_b_in_HSE06": "0.41 0.88 0.24", "quadrupole_coupling_eQVzz/h_MHz": {"HSE06": -1.2, "DD-PBE0": -1.12, "r²SCAN": -1.01, "PBEsol": -1.09}, "η_in_HSE06": 0.72}, {"nucleus": "⁴⁷Ti", "count": 2, "place_Å": "0.00 2.06 2.39", "from_the_nearest_atom_with_the_most_spin_Å": 2.07, "neighbours": "6 O at 1.84 to 2.07 Å", "spin_on_each_atom": {"HSE06": -0.022, "DD-PBE0": -0.022, "r²SCAN": -0.024, "PBEsol": -0.022}, "spin_in_its_sphere_in_HSE06": {"s": -0.001, "p": -0.003, "d": -0.021}, "isotropic_a_MHz": {"HSE06": 3.42, "DD-PBE0": 3.12, "r²SCAN": 4.97, "PBEsol": 2.74}, "core's_part_of_a_in_HSE06_MHz": -1.14, "axial_b_MHz": {"HSE06": -0.18, "DD-PBE0": -0.18, "r²SCAN": -0.23, "PBEsol": -0.14}, "principal_values_in_HSE06_MHz": [3.67, 3.52, 3.05], "axis_of_b_in_HSE06": "0.00 0.02 1.00", "quadrupole_coupling_eQVzz/h_MHz": {"HSE06": 18.7, "DD-PBE0": 18.0, "r²SCAN": 17.7, "PBEsol": 15.7}, "η_in_HSE06": 0.52}], "agreement_between_methods": {"about": "Each is against HSE06. The overlap is 1 − Σ|s − s′|/Σ(|s| + |s′|) over all atoms, and is 1 where their spins are the same. The counts and the mean are over the shells above that have a principal value of 5 MHz or more in HSE06, and the mean is of the changes' sizes, in the principal value whose axis lies nearest to that of HSE06's largest.", "DD-PBE0": {"overlap_of_the_atoms'_spins": 0.97, "shells_with_the_same_sign_of_a": "3 of 3", "same_strongest_shell": true, "mean_change_in_the_largest_principal_value_percent": 6}, "r²SCAN": {"overlap_of_the_atoms'_spins": 0.94, "shells_with_the_same_sign_of_a": "3 of 3", "same_strongest_shell": true, "mean_change_in_the_largest_principal_value_percent": 17}, "PBEsol": {"overlap_of_the_atoms'_spins": 0.84, "shells_with_the_same_sign_of_a": "3 of 3", "same_strongest_shell": true, "mean_change_in_the_largest_principal_value_percent": 27}}, "host_crystal": {"space_group": "I4_1/amd", "primitive_cell_Å": ["-3.7775 0.0000 0.0000", "0.0000 -3.7775 0.0000", "1.8888 1.8888 4.7904"], "supercell_matrix": [[2, -1, 2], [1, -2, -2], [4, 1, 1]], "nearest_image_Å": 12.8}, "run_times": ["a rough start in PBEsol or PBEsol+U, an HSE06 relaxation, and the couplings in HSE06 and then in the three other methods, in VASP (162 atoms): 26,534 s on 16 vCPUs (AMD EPYC)."]}